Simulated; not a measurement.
{"formula": "K3P6N11", "space_group": "P4_132", "property": "point defect", "of": {"defect": "K vacancy", "site": ["K", "4a", 0.375, 0.375, 0.375]}, "method": {"name": "r²SCAN supercell at one k-point, searched from several starting structures in PBEsol, corrected for its size, and set against HSE06's band edges", "program": "VASP 6.6.1, with our DFT code for the band edges and the permittivity, and pydefect 0.10.1 for the correction", "known_error": "This sort of defect wasn't checked systematically, but donors' levels deeper than 0.1 eV were 0.4 eV from measured ones on average, and anion vacancies' 0.6 eV, and localised holes were up to 0.8 eV too deep; formation energies were 0.5 eV off for Schottky and Frenkel pairs, nearly all in halides, and a like calculation of neutral oxygen vacancies was 0.8 eV off."}, "notes": ["The remaining notes are on the crystal's structure and ground state.", "The gap in r²SCAN is typically 20 to 30% too narrow, by our tests."], "caution": "Some of these results are doubtful; see the notes after them.", "structure": {"cell": {"a": 10.409}, "sites": [["K", "4a", 0.375, 0.375, 0.375], ["K", "8c", 0.7506, 0.7506, 0.7506], ["P", "24e", 0.0334, 0.8221, 0.5516], ["N", "8c", 0.2037, 0.2037, 0.2037], ["N", "12d", 0.125, 0.1976, 0.4476], ["N", "24e", 0.0139, 0.3556, 0.2791]], "relaxed_in": "r²SCAN", "starting_structure": "a calculated one from the Materials Project"}, "values": {"host_band_gap_eV": 5.39, "stable_charges": [0, -1], "further_charges_may_be_stable": true, "transition_levels": [{"charges": "0/-1", "above_valence_band_eV": 0.83, "below_conduction_band_eV": 4.57, "kind": "hole localised at the defect"}], "formation_energy_with_fermi_level_at_valence_band_top_eV": {"0": 2.92, "-1": 3.75}, "formation_energy_with_fermi_level_in_mid_gap_eV": 1.05, "growth_for_these_energies": {"chemical_potentials_from_elements_at_0_K_eV": {"K": -0.93}, "in_equilibrium_with": ["solid K₃P₇ (structure by analogy)", "solid K₂P₃ from the Materials Project"]}, "unpaired_electrons": {"0": 1, "-1": 0}, "capture_of_a_carrier": {"charge_before": 0, "captures": "electron", "zero_phonon_line_eV": 4.57, "relaxation_energy_eV": 0.88, "mean_phonon_energy_meV": 100, "huang_rhys_factor": 8.8, "classical_barrier_to_nonradiative_capture_eV": 3.89, "emission_peak_if_radiative_eV": 3.69, "emission_width_at_300_K_eV": 0.71}}, "ground_state": {"method": "r²SCAN", "program": "our DFT code", "energy_above_hull_meV_per_atom": 0, "magnetic_order": "none"}, "notes_on_the_results": {"notes": ["Charges from +1 to −1 were calculated, in a supercell of 80 atoms whose images lie 10.4 Å apart. There, at one mean-value k-point, away from Γ, VASP relaxed six defect structures with PBEsol, and then, with r²SCAN, the best at each charge that the defect held. A relaxation stops, often at its first step in the second functional, once it is predicted to gain under 4 meV more in the first or 8 meV in the second, and that gain is counted. One that runs out of steps may have up to 50 meV left. The size correction (after Kumagai and Oba) uses a static permittivity of 8.5. Of two sites it is on the one that is lowest at a charge of −1, by 0.55 eV in PBEsol. Its other charges were started only there, and on another site its levels may differ.", "Aligned by the mean electrostatic potential, HSE06's valence-band top lies 0.64 eV below r²SCAN's, and its conduction-band bottom 0.17 eV above r²SCAN's, whose gap is 4.58 eV with the supercell's settings. Unless it is said below, a deep level stays put while those edges move, so its depth changes by that edge's shift.", "At the level (0/−1) the hole is localised on a single N (one with 3 K and 2 P neighbours). Its energy is taken from the orbital that it empties, in the distorted cell with that orbital filled, since r²SCAN would spread it out, and moves with the valence-band top from r²SCAN to HSE06. It isn't known whether the defect can turn positive, since no starting structure put a second hole into the first one's distortion.", "At a charge of −1, its 8 nearest N (at first 3.09 to 3.28 Å away) move about 0.05 Å outwards, and its 6 nearest P (at first 3.64 Å away) move by under 0.05 Å on average. At a charge of 0 the defect has the localised hole. 58% of its orbital is on one N, with 20% in all on two more N nearby. The first N's 2 bonds to P, of 1.62 Å, lengthen by 0.05 Å, and its 3 bonds to K, of 3.22 to 3.39 Å, lengthen by between 0.10 and 0.14 Å.", "By these energies the crystal can't form from N₂ at 1000 K and 1 bar (−1.03 eV for N), so the growth that needs the least of that gas is taken, whether or not it is the best.", "At a charge of 0 the defect can capture an electron from the conduction-band bottom, which frees 4.57 eV. The atoms then move, by 2.1 amu^½ Å in mass-weighted distance, and give 0.88 eV to phonons, so the emission peaks at 3.69 eV. Of that relaxation, 0.31 eV is the correction for the cell's size, mostly for the ions' polarisation beyond it. The motion and its forces are only those within the cell. By the forces that set off that motion, the phonons' mean energy is 100 meV, and so the Huang–Rhys factor is 8.8. That makes the band 0.70 eV wide at half its height in the cold, and 0.71 eV at 300 K. The two states' parabolas cross 3.9 eV up, which is the classical barrier to capture without light. Any error in HSE06's gap passes into these energies. Stiff modes rule the phonons' mean energy, so the Huang–Rhys factor is a lower bound. In our tests in GaN, this method's emission peaks were 0.15 to 0.9 eV too low.", "By this method a hole also traps itself in the perfect crystal, by 0.32 eV, so no more than the rest of its depth binds it to the defect.", "With the Fermi level less than 1.64 eV below the conduction-band bottom its energy is below zero, so it would form until it had pushed the Fermi level back.", "HSE06 often makes so wide a gap too narrow, by a few tenths of an eV or, in the widest, by over 2 eV, so levels may lie further from one edge or both than is given, and one just inside the true gap may be missed. The edges' error also passes into the formation energies of charged states, and of those with a shallow or localised carrier."]}, "run_times": {"this_property": ["Our DFT code, r²SCAN single point (80 atoms, 3×3×3 k-mesh): 14 s on 16 vCPUs (Intel Xeon).", "Our DFT code, HSE06 single point (80 atoms, 4 k-points): 1.7 min on 32 vCPUs (Intel Xeon).", "Our DFT code, r²SCAN single point with band energies (80 atoms, 3×3×3 k-mesh, bands at 4 k-points): 13 s on 16 vCPUs (AMD EPYC).", "Our DFT code, r²SCAN DFPT Γ-point phonons, permittivity and Born charges with their ground state (80 atoms, 3×3×3 k-mesh, further k-points of its own for the field's response): 4.7 min on 16 vCPUs (AMD EPYC).", "pydefect, finite-size charge corrections, 11 runs: 2 to 4 s each on 4 vCPUs, summing to 25 s.", "Its runs, timed or not, include those on the perfect crystal, and any on an element, but not those behind its hull of competing phases."]}}